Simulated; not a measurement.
{"formula": "YAg2ScS4", "space_group": "P2/m", "property": "phonon spectrum", "method": {"name": "harmonic phonons by finite displacements in r²SCAN", "program": "Our DFT code for the forces and phonopy 4.13 for the dynamical matrices, with our own scripts for the force constants, their interpolation and the sums", "known_error": "In our tests of r²SCAN, 11 of 136 crystals with a measured structure had an imaginary mode, and in 7 crystals whose lowest mode was at 20i to 73i cm⁻¹, VASP's lay within 9 cm⁻¹ of it. Those tests had phonopy's usual interpolation, and not this one, which hasn't been tested against measurement. It's least sure for the softest sound waves, which it can make too stiff or too soft, above all in layers, chains or molecules."}, "notes": ["The force constants are from frozen waves at 12 distinct wavevectors, on a superlattice that is at least 13 Å across.", "The LO–TO splitting is from Born charges and ε∞ found by perturbation theory in our DFT code with r²SCAN.", "The optical frequencies at Γ are without the shift of the longitudinal modes.", "The zone's boundary is listed only where a wave doubles the cell.", "A negative frequency is an imaginary one.", "Wavevectors q are in the reciprocal axes of the conventional cell.", "The remaining notes are on the crystal's structure and ground state.", "r²SCAN puts Cu's and Ag's filled d levels too high, so such a compound's gap is typically 0.6 to 1.1 eV too narrow, and can close."], "caution": "Some of these results are doubtful; see the notes after them.", "values": {"has_imaginary_modes": true, "most_imaginary_frequency_cm-1": -22, "most_imaginary_at": "Γ", "highest_frequency_cm-1": 333, "optical_frequencies_at_gamma_cm-1": [-22, 27, 36, 45, 59, 83, 92, 115, 164, 164, 167, 178, 209, 215, 223, 228, 250, 270, 273, 276, 300], "highest_longitudinal_frequency_at_gamma_cm-1": 331, "frequencies_at_zone_boundary_cm-1": {"q = (0, 0, 1/2)": [-21, -9, 23, 36, 36, 49, 61, 72, 90, 108, 113, 156, 163, 180, 191, 211, 218, 229, 233, 250, 264, 270, 290, 333], "q = (1/2, 1/2, 1/2)": [-8, 16, 26, 34, 53, 63, 86, 95, 102, 124, 161, 170, 173, 193, 201, 214, 219, 223, 249, 269, 276, 281, 284, 306], "q = (1/2, 1/2, 0)": [9, 26, 42, 49, 63, 74, 84, 98, 101, 118, 168, 183, 187, 194, 206, 211, 233, 245, 250, 252, 260, 274, 282, 302], "q = (0, 1/2, 0)": [14, 25, 37, 38, 52, 65, 82, 98, 124, 153, 159, 171, 195, 203, 206, 228, 234, 240, 242, 249, 260, 277, 282, 300], "q = (0, 1/2, 1/2)": [16, 30, 42, 47, 50, 64, 76, 92, 125, 150, 158, 181, 194, 201, 217, 223, 229, 233, 239, 244, 266, 268, 287, 296], "q = (1/2, 0, 1/2)": [19, 24, 33, 38, 38, 45, 89, 92, 97, 97, 133, 149, 163, 171, 222, 225, 226, 230, 240, 246, 259, 282, 289, 296], "q = (1/2, 0, 0)": [20, 33, 35, 47, 52, 58, 70, 74, 77, 78, 136, 157, 159, 178, 207, 217, 224, 226, 233, 250, 261, 270, 316, 321]}, "dispersion_cm-1": {"(ζ, 0, 0)": {"ζ = 0": [0, 0, 0, 11, 28, 36, 45, 59, 85, 92, 115, 164, 167, 178, 184, 215, 223, 228, 245, 264, 273, 276, 300, 326], "ζ = 1/8*": [10, 16, 18, 28, 37, 41, 46, 59, 84, 90, 112, 162, 169, 180, 185, 216, 222, 229, 243, 262, 267, 278, 303, 326], "ζ = 1/4*": [15, 30, 31, 33, 40, 49, 59, 71, 85, 89, 104, 160, 173, 180, 191, 219, 220, 231, 238, 256, 262, 277, 309, 324], "ζ = 3/8*": [19, 33, 35, 44, 46, 55, 64, 74, 77, 92, 116, 159, 170, 177, 200, 218, 223, 230, 232, 252, 260, 273, 314, 323], "ζ = 1/2": [20, 33, 35, 47, 52, 58, 70, 74, 77, 78, 136, 157, 159, 178, 207, 217, 224, 226, 233, 250, 261, 270, 316, 321]}, "(0, ζ, 0)": {"ζ = 0": [-22, 0, 0, 0, 27, 38, 45, 63, 83, 92, 115, 164, 164, 178, 209, 215, 215, 223, 250, 270, 273, 276, 300, 321], "ζ = 1/8*": [-17, 13, 27, 41, 41, 45, 50, 74, 80, 86, 129, 162, 178, 178, 209, 216, 230, 230, 241, 263, 267, 273, 297, 320], "ζ = 1/4": [-16, 28, 42, 47, 49, 57, 60, 76, 82, 126, 160, 162, 184, 193, 211, 219, 224, 238, 252, 255, 263, 263, 289, 316], "ζ = 3/8*": [-7, 28, 43, 44, 51, 63, 73, 87, 109, 159, 160, 173, 184, 199, 208, 224, 232, 236, 245, 251, 264, 272, 282, 307], "ζ = 1/2": [14, 25, 37, 38, 52, 65, 82, 98, 124, 153, 159, 171, 195, 203, 206, 228, 234, 240, 242, 249, 260, 277, 282, 300]}, "(0, 0, ζ)": {"ζ = 0": [-14, 0, 0, 0, 27, 36, 45, 59, 91, 100, 115, 164, 165, 167, 178, 209, 215, 223, 228, 252, 273, 276, 300, 330], "ζ = 1/8*": [-11, 2, 11, 28, 29, 37, 47, 58, 92, 101, 114, 162, 164, 170, 180, 210, 215, 222, 229, 254, 270, 276, 299, 331], "ζ = 1/4*": [-10, -7, 21, 33, 37, 52, 53, 53, 92, 105, 112, 159, 164, 174, 185, 210, 219, 220, 230, 257, 264, 272, 296, 332], "ζ = 3/8*": [-16, -10, 23, 35, 37, 50, 59, 67, 91, 109, 110, 157, 164, 179, 189, 211, 219, 225, 232, 254, 265, 269, 292, 333], "ζ = 1/2": [-21, -9, 23, 36, 36, 49, 61, 72, 90, 108, 113, 156, 163, 180, 191, 211, 218, 229, 233, 250, 264, 270, 290, 333]}}, "density_of_states": {"bin_width_cm-1": 20, "percent_of_modes": [3, 8, 12, 4, 7, 4, 2, 2, 8, 6, 7, 11, 8, 8, 4, 4, 0], "percent_imaginary": 1.1}, "mean_frequency_cm-1": null, "zero_point_energy_meV_per_atom": null, "vibrational_entropy_J_per_K_mol_atoms": null, "isochoric_heat_capacity_J_per_K_mol_atoms": null}, "structure": {"cell": {"a": 6.747, "b": 3.89, "c": 6.716, "beta": 111.45}, "sites": [["Ag", "1a", 0, 0, 0], ["Ag", "1e", 0.5, 0.5, 0], ["Y", "1f", 0, 0.5, 0.5], ["Sc", "1g", 0.5, 0, 0.5], ["S", "2m", 0.2641, 0, 0.7333], ["S", "2n", 0.2598, 0.5, 0.269]], "relaxed_in": "r²SCAN", "starting_structure": "a calculated one from the Alexandria database"}, "ground_state": {"method": "r²SCAN", "program": "our DFT code", "energy_above_hull_meV_per_atom": 45, "magnetic_order": "none"}, "notes_on_the_results": {"notes": ["For the interpolation, each force constant, apart from the dipoles' part, which is summed by Ewald's method, is shared among its pair's periodic images, with weights that fall as the seventh power of their distance, and the shares are then adjusted to meet Born and Huang's conditions of rotational invariance and zero stress. That leaves the modes at the superlattice's own wavevectors as they were calculated.", "There are imaginary modes at 5 of the 12 wavevectors that were calculated. The lowest calculated mode is 22i cm⁻¹ at Γ. It has 58% of its kinetic energy on Ag, 23% on S and 12% on Y, and moves the atoms mostly along a. Ag moves furthest. So the crystal would probably distort at 0 K, unless zero-point motion prevents it. Heat can make such a structure stable, which harmonic phonons can't show.", "The sums over the modes don't count as values, since they need every mode to be real. With every imaginary mode, which is 1.1% of all, taken as a real one of the same size, the sums over the zone give a mean frequency of 158 cm⁻¹, a zero-point energy of 29.4 meV per atom, and at 298 K an entropy of 39.7 and a heat capacity of 23.4 J/(K·mol of atoms).", "The dispersion's lines are in the reciprocal axes of the conventional cell, and run from Γ up to the wave that doubles the primitive cell. A point with * is interpolated, which is least sure for the lowest branches, and can make a real mode imaginary, or an imaginary one real. At ζ = 0 the longitudinal modes have their shift for that direction."]}, "run_times": {"this_property": ["Our DFT code, r²SCAN single point, 25 runs (8 atoms, 128 k-points): 15 to 23 s each on 4 vCPUs (AMD EPYC), summing to 8.8 min.", "Our DFT code, r²SCAN single point, 78 runs: from 7 s (16 atoms, 64 k-points) to 28 s (32 atoms, 32 k-points) on 16 vCPUs (AMD EPYC), summing to 21 min.", "Our DFT code, r²SCAN DFPT permittivity and Born charges with their ground state (8 atoms, 96 k-points, further k-points of its own for the field's response): 23 s on 16 vCPUs (AMD EPYC).", "phonopy, phonon spectrum and thermal properties from given force constants (8 atoms): 2 s on 4 vCPUs (AMD EPYC).", "phonopy, phonon spectrum and thermal properties from given force constants (8 atoms): 13 s on 1 vCPU (Intel Xeon).", "phonopy, phonon density of states from given force constants (8 atoms): 4 s on 1 vCPU (Intel Xeon).", "phonopy, phonon dispersion from given force constants (8 atoms): 1 s on 1 vCPU (Intel Xeon).", "Together these used 6.3 vCPU-hours."]}}